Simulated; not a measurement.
{"formula": "Gd3Bi2O8", "space_group": "Cm", "property": "spontaneous polarisation and its reversal", "method": {"name": "r²SCAN, with a search for a non-polar structure from which the Berry phase could be followed, at 0 K", "program": "The DFT code, with our own scripts for that search", "known_error": "The error of these figures isn't known, since our tests against measurement counted no such run."}, "notes": ["The search went on to far references, which take a large shear, or a shift of over 1.2 Å for some atom or 0.56 Å as a root mean square.", "Of six far references that were found, DFT was given only the two that a learned potential, PET-OMat, chose after relaxing each itself. No value here is the potential's.", "The values leave out spin–orbit coupling.", "The remaining notes are on the crystal's structure and ground state.", "r²SCAN can choose the wrong magnetic order, or give one to a crystal that really has none."], "caution": "The crystal's structure or ground state is in some doubt; see the notes after the results.", "values": {"spontaneous_polarisation_μC_per_cm2": null, "switching_barrier_upper_bound_meV_per_atom": null, "polar_well_depth_upper_bound_meV_per_atom": null, "ideal_switching_field_upper_bound_MV_per_cm": null}, "structure": {"cell": {"a": 13.106, "b": 3.735, "c": 9.614, "beta": 120.55}, "sites": [["Gd", "2a", 0, 0, 0], ["Gd", "2a", 0.1675, 0, 0.7516], ["Gd", "2a", 0.5544, 0, 0.374], ["Bi", "2a", 0.3813, 0, 0.6203], ["Bi", "2a", 0.7773, 0, 0.1812], ["O", "2a", 0.1714, 0, 0.5049], ["O", "2a", 0.1973, 0, 0.0166], ["O", "2a", 0.3558, 0, 0.3378], ["O", "2a", 0.3719, 0, 0.8584], ["O", "2a", 0.5814, 0, 0.6367], ["O", "2a", 0.6045, 0, 0.1678], ["O", "2a", 0.9485, 0, 0.1954], ["O", "2a", 0.9749, 0, 0.7411]], "relaxed_in": "r²SCAN", "starting_structure": "a calculated one from the Materials Project"}, "ground_state": {"method": "r²SCAN", "program": "dft", "energy_above_hull_meV_per_atom": 98, "magnetic_order": "antiferromagnetic"}, "notes_on_the_results": {"notes": ["This run failed a check, so its figures are only in these notes, as calculated, and aren't given as values. In r²SCAN the crystal's own gap is only 0.09 eV, under our limit of 0.15 eV, below which a Berry phase may not be converged.", "No polarisation or barrier is given. The reference is a non-polar structure halfway to the reversed crystal, but it came out with no gap, or nearly none, which in a magnet may be a failing of the calculation. Each atom is taken straight to a nearby place of its kind in the reversed copy, so routes on which a group turns far, and most on which layers slide, aren't tried.", "Relaxed with its symmetry held, the reference has space group P-1, and came out 55.4 meV per atom above the crystal.", "With its own axes and origin, it has a = 3.755 Å, b = 6.172 Å, c = 8.831 Å, alpha = 75.78°, beta = 83.23° and gamma = 84.41°, with Gd at 1a (0, 0, 0), Gd at 2i (0.4525, 0.8048, 0.369), Bi at 2i (0.0611, 0.369, 0.2406), O at 1b (0, 0, 0.5), O at 1c (0, 0.5, 0), O at 2i (0.0053, 0.7335, 0.2422), O at 2i (0.4635, 0.0906, 0.1435) and O at 2i (0.4981, 0.5902, 0.6289).", "The calculations for this reference didn't settle, so no depth is given for the polar well.", "A far one, in space group P-1, lies 83.3 meV per atom above the crystal. It gives no polarisation, since it came out with no gap, or nearly none, which in a magnet may be a failing of the calculation.", "A far one, in space group P-1, lies 144 meV per atom above the crystal. It gives no polarisation, since it came out with no gap, or nearly none, which in a magnet may be a failing of the calculation.", "The remaining notes are on the crystal's structure and ground state.", "The ground state's band edges weren't searched for again with spin–orbit coupling, so its gap with that may be too wide.", "In r²SCAN, a gap as narrow as this crystal's is often half the real one, or less."]}, "run_times": {"this_property": ["r²SCAN relaxation, 6 runs (26 atoms, spin-polarised): from 45 s (96 k-points, 5 steps) to 57 s (48 k-points, 13 steps) on 16 vCPUs (AMD EPYC), summing to 5.1 min.", "r²SCAN single point, 3 runs (26 atoms, 240 k-points, spin-polarised): 46 to 80 s each on 16 vCPUs (AMD EPYC), summing to 3.1 min.", "The learned potential PET-OMat, screening of polarisation-switching paths (26 atoms, 6 paths): 64 s on 4 vCPUs (AMD EPYC).", "Together these used 2.3 vCPU-hours."]}}